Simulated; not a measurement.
{"formula": "MgCdI4", "space_group": "R-3m", "property": "spin–orbit splittings at the band edges", "method": {"name": "r²SCAN with spin–orbit coupling", "program": "dft", "known_error": "In our tests on 11 semiconductors with no atom heavier than tellurium, r²SCAN's split-off energies were typically 5% under the measured ones (in Carrier and Wei, arXiv:cond-mat/0403409), while its gaps are usually too narrow, and its spin splittings have had only one test against measurement (Sakano et al., arXiv:1205.3005)."}, "notes": ["The bands, and so the gap, were made self-consistent with spin–orbit coupling, with no atom moved.", "The crystal has an inversion, which with time reversal keeps every level twofold, so no band's spins are split.", "Coordinates of k are in the reciprocal axes of the conventional cell.", "The remaining notes are on the crystal's structure and ground state.", "The gap of a halide in r²SCAN+rVV10 is typically 25 to 35% too narrow, by our tests.", "With spin–orbit coupling a gap in r²SCAN+rVV10 is usually too narrow, so it needn't be nearer the real one than the gap without."], "structure": {"cell": {"a": 4.201, "c": 41.365}, "sites": [["Mg", "3a", 0, 0, 0], ["Cd", "3b", 0, 0, 0.5], ["I", "6c", 0, 0, 0.2087], ["I", "6c", 0, 0, 0.3733]], "relaxed_in": "r²SCAN+rVV10", "starting_structure": "a calculated one, made by putting other elements into a structure from the Materials Project or the Crystallography Open Database and relaxing it with the learned potential PET-OMat"}, "values": {"r²SCAN_gap_without_the_coupling_eV": 2.82, "r²SCAN_gap_with_the_coupling_eV": 2.5, "valence_top_at": "zone-boundary point k = (0, 0, 1.5)", "conduction_bottom_at": "zone-boundary point k = (0.5, 0, 0.5)", "valence_spin_splitting_meV": 0, "valence_spin_splitting_coefficient_α_eV_Å": 0, "conduction_spin_splitting_meV": 0, "conduction_spin_splitting_coefficient_α_eV_Å": 0}, "ground_state": {"method": "r²SCAN+rVV10", "program": "dft", "energy_above_hull_meV_per_atom": 2, "magnetic_order": "none"}, "notes_on_the_results": {"notes": ["Without the coupling, neither edge is a threefold level that lies clear of the other bands, so no split-off energy is given."]}, "run_times": {"this_property": ["r²SCAN single point, 2 runs (6 atoms): 5 s (64 k-points) and 6 s (196 k-points) on 4 vCPUs.", "r²SCAN single point with band energies, 5 runs (6 atoms, 64 k-points): from 5 s (bands at 12 k-points) to 7 s (bands at 7 k-points) on 4 vCPUs, summing to 32 s.", "r²SCAN+SOC single point with band energies (6 atoms, 64 k-points, with a search for the band edges over many further k-points): 9 s on 16 vCPUs (Intel Xeon).", "Together these used 5.3 vCPU-minutes."]}}